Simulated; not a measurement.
{"formula": "C2H9AsN4O4S", "space_group": "P-1", "property": "band gap", "method": {"name": "HSE06, without phonons or spin–orbit coupling, but for the values that name the coupling", "program": "dft", "known_error": "In our tests on crystals of molecules or rare-gas atoms, HSE06's gap was 2 to 4.6 eV narrower than our G₀W₀'s and 3.8 narrower than one measured band gap, though 0.3 above one edge of absorption."}, "notes": ["HSE06's band edges were sought on its k-mesh, at points where the ground state's bands lie at or near their edges, and where its own levels pointed to a narrower gap. So a place that symmetry doesn't fix is usually taken from those bands, and is only rough.", "Coordinates of k are in the reciprocal axes of the conventional cell."], "values": {"band_gap_eV": 4.53, "gap_type": "indirect", "valence_top_at": "zone-boundary point k = (0.5, 0, 0.5)", "conduction_bottom_at": "near k = (0.37, 0.37, 0.38)", "least_direct_gap_eV": 4.6, "least_direct_gap_at": "near k = (0.37, 0.21, 0.46)", "band_gap_with_spin_orbit_eV": 4.52}, "structure": {"cell": {"a": 4.761, "b": 8.318, "c": 10.838, "alpha": 91.81, "beta": 88.25, "gamma": 91.73}, "sites": [["C", "2i", 0.097, 0.138, 0.2648], ["C", "2i", 0.1637, 0.6482, 0.6191], ["H", "2i", 0.0175, 0.9001, 0.2857], ["H", "2i", 0.1524, 0.3764, 0.2476], ["H", "2i", 0.0987, 0.4238, 0.6932], ["H", "2i", 0.1432, 0.9647, 0.6033], ["H", "2i", 0.33, 0.5842, 0.9027], ["H", "2i", 0.3333, 0.4345, 0.5681], ["H", "2i", 0.3283, 0.2144, 0.1164], ["H", "2i", 0.2914, 0.2316, 0.8684], ["H", "2i", 0.3555, 0.0107, 0.1457], ["As", "2i", 0.2641, 0.6539, 0.1021], ["O", "2i", 0.0102, 0.2787, 0.8156], ["O", "2i", 0.1712, 0.6396, 0.9497], ["O", "2i", 0.3922, 0.4862, 0.1544], ["O", "2i", 0.4781, 0.1936, 0.8983], ["N", "2i", 0.0084, 0.9868, 0.6765], ["N", "2i", 0.0349, 0.2925, 0.2975], ["N", "2i", 0.1882, 0.4907, 0.6238], ["N", "2i", 0.2768, 0.12, 0.1696], ["S", "2i", 0.3534, 0.7599, 0.5171]], "relaxed_in": "r²SCAN+rVV10", "starting_structure": "a measured one from the Crystallography Open Database"}, "ground_state": {"method": "r²SCAN+rVV10", "program": "dft", "energy_above_hull_meV_per_atom": 94, "band_gap_eV": 3.7, "magnetic_order": "none"}, "notes_on_the_results": {"notes": ["The gap with spin–orbit coupling is HSE06's, less the 0.01 eV that the coupling takes from the gap in r²SCAN on this structure.", "The remaining notes are on the crystal's structure and ground state.", "Its volume ends 5% smaller than in the measured structure from which it began. The calculation leaves out thermal and zero-point expansion."]}, "run_times": {"this_property": ["HSE06 single point with band energies (42 atoms, 16 k-points, bands at 6 k-points): 41 s on 16 vCPUs (Intel Xeon).", "r²SCAN single point, 2 runs (42 atoms): 12 s (24 k-points) and 23 s (96 k-points) on 16 vCPUs (Intel Xeon).", "r²SCAN single point with band energies, 3 runs (42 atoms, 24 k-points): from 9 s (bands at 15 k-points) to 29 s (bands at 107 k-points) on 16 vCPUs (Intel Xeon), summing to 57 s.", "r²SCAN+SOC single point with band energies (42 atoms, 24 k-points, with a search for the band edges over many further k-points): 49 s on 16 vCPUs (Intel Xeon).", "Together these used 49 vCPU-minutes.", "Of these, the runs added for a study of the band edges with spin–orbit coupling (methods run: r²SCAN, r²SCAN+SOC) used 38 vCPU-minutes.", "A calculation may also rest on runs that weren't added for it."]}}